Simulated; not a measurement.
{"formula": "Ni3Pt2Cu", "space_group": "C2/m", "property": "relaxed structure and formation energy", "method": {"name": "r²SCAN", "program": "dft", "known_error": "On magnetic metals in our tests, it missed measured formation enthalpies by 0.08 eV per atom and volumes by 2% on average. Its competing phases and elements may have used any of our builds. Put on one zero, their energies agreed within 0.13 meV per atom in nine of ten, but about one magnetic run in fifty ended in another state."}, "notes": ["A learned potential took the relaxation's first steps, and DFT finished it. No distortion of lower symmetry was looked for, except any that an order of spins or orbitals brings, so the crystal may be unstable against one.", "The values with spin–orbit coupling rest on a further run, with no atom moved and the spins started along c. All the others leave it out.", "The hull is built from a list of measured and predicted phases of these elements, in the same method. Most of those were relaxed by a learned potential and then loosely by DFT, which in a few left the potential's cell as it was.", "In our tests the cohesive energies of 22 transition metals missed by 0.4 eV per atom on average, and a compound carries its elements' errors in proportion.", "The states at the Fermi level are averaged over about 0.1 eV.", "A label such as Ni1 counts that element's sites, in the structure's order.", "The formation energy is relative to ferromagnetic fcc Ni, fcc Pt and fcc Cu.", "Our list of phases has no other structure of this formula, so none was compared.", "r²SCAN can give a metal moments that are too large, or that the real one lacks, and can choose the wrong order."], "structure": {"cell": {"a": 13.281, "b": 3.651, "c": 7.448, "beta": 123.99}, "sites": [["Ni", "4i", 0.0796, 0, 0.4593], ["Ni", "4i", 0.2513, 0, 0.3796], ["Ni", "4i", 0.4191, 0, 0.3058], ["Pt", "4i", 0.2452, 0, 0.8625], ["Pt", "4i", 0.4173, 0, 0.7779], ["Cu", "4i", 0.0832, 0, 0.957]], "relaxed_in": "r²SCAN", "before_relaxation": {"source": "a calculated one from the Alexandria database", "space_group": "C2/m", "cell": {"a": 13.415, "b": 3.687, "c": 7.493, "beta": 123.83}, "sites": [["Ni", "4i", 0.0801, 0, 0.4603], ["Ni", "4i", 0.2511, 0, 0.3801], ["Ni", "4i", 0.419, 0, 0.3049], ["Pt", "4i", 0.2458, 0, 0.8634], ["Pt", "4i", 0.4174, 0, 0.7785], ["Cu", "4i", 0.0831, 0, 0.9564]]}}, "values": {"formation_energy_eV_per_atom": -0.076, "energy_above_hull_meV_per_atom": 45, "cohesive_energy_eV_per_atom": 4.95, "band_gap_eV": 0.0, "states_at_fermi_level_per_eV_per_atom": 0.99, "unenhanced_sommerfeld_coefficient_mJ_per_K2_per_mol_of_atoms": 2.34, "density_g_per_cm3": 13.97, "volume_Å3_per_atom": 12.48, "magnetic_order": "ferromagnetic", "kind_of_order_is_decided_in_this_method": true, "net_moment_μB_per_formula_unit": 3.03, "formation_energy_with_spin_orbit_eV_per_atom": -0.072, "band_gap_with_spin_orbit_eV": 0.0, "states_at_fermi_level_with_spin_orbit_per_eV_per_atom": 1.03, "dimensions_of_bonding": 3, "is_polar": false, "nearest_neighbours_Å": {"Ni–Ni": 2.46, "Ni–Pt": 2.52, "Pt–Cu": 2.58}, "neighbours": {"Ni1": "8 Ni at 2.51 to 2.66 Å, 3 Pt (1 at 2.54 and 2 at 2.56 Å) and 1 Cu at 2.61 Å [cuboctahedron]", "Ni2": "5 Pt (1 at 2.52, 2 at 2.58 and 2 at 2.60 Å), 6 Ni at 2.57 to 2.66 Å and 1 Cu at 2.65 Å [cuboctahedron]", "Ni3": "6 Ni at 2.46 to 2.58 Å, 4 Pt (3 at 2.57 and 1 at 2.78 Å) and 2 Cu at 2.66 Å [cuboctahedron]", "Pt1": "6 Ni at 2.54 to 2.78 Å, 3 Cu (1 at 2.61 and 2 at 2.63 Å) and 3 Pt at 2.69 Å [cuboctahedron]", "Pt2": "6 Ni at 2.52 to 2.60 Å, 4 Cu (2 at 2.58 and 2 at 2.69 Å) and 2 Pt at 2.69 and 2.76 Å [cuboctahedron]", "Cu": "7 Pt at 2.58 to 2.69 Å, 4 Ni (1 at 2.61, 1 at 2.65 and 2 at 2.66 Å) and 1 Cu at 2.62 Å [cuboctahedron]"}, "lowest_mixture_of_other_formulas": [{"formula": "Ni3Pt", "space_group": "Pm-3m", "share_of_atoms": 0.667, "formation_energy_eV_per_atom": -0.09, "structure_is_from": "the Materials Project"}, {"formula": "PtCu", "space_group": "R-3m", "share_of_atoms": 0.333, "formation_energy_eV_per_atom": -0.184, "structure_is_from": "the Materials Project"}], "energy_above_that_mixture_meV_per_atom": 45}, "run_times": {"relaxation_and_ground_state": ["The learned potential PET-OMat, first guess at the structure, which DFT may not use (12 atoms): 7 s on 4 vCPUs (AMD EPYC).", "r²SCAN single point, 2 runs (12 atoms): 20 s (240 k-points, light settings) and 22 s (60 k-points, spin-polarised) on 4 vCPUs (Intel Xeon).", "r²SCAN single point, 37 runs (spin-polarised): from 8 s (12 atoms, 240 k-points, light settings) to 3.3 min (24 atoms, 144 k-points, light settings) on 16 vCPUs, summing to 34 min.", "r²SCAN relaxation, 4 runs (spin-polarised): from 27 s (12 atoms, 240 k-points, 5 steps) to 96 s (12 atoms, 768 k-points, 4 steps) on 16 vCPUs, summing to 3.7 min.", "r²SCAN single point, with its SCF unconverged, 3 runs (spin-polarised, light settings): from 2.6 min to 5.2 min (both of those: 24 atoms, 120 k-points) on 16 vCPUs, summing to 12 min.", "r²SCAN single point, 3 runs (spin-polarised, light settings): from 6.2 min (24 atoms, 120 k-points) to 60 min (48 atoms, 60 k-points) on 32 vCPUs (Intel Xeon), summing to 77 min.", "r²SCAN single point with band energies (12 atoms, 768 k-points, bands at 372 k-points, spin-polarised): 2.0 min on 16 vCPUs (Intel Xeon).", "r²SCAN single point with density of states (12 atoms, 135 k-points, 1,080-point k-mesh for the density of states, spin-polarised): 16 s on 16 vCPUs (AMD EPYC).", "r²SCAN+SOC single point with density of states (12 atoms, 135 k-points, 1,080-point k-mesh for the density of states): 2.9 min on 16 vCPUs (AMD EPYC).", "Together these used 56 vCPU-hours."]}}